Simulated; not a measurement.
{"formula": "MnCO3", "space_group": "R-3c", "property": "relaxed structure and ground state", "method": {"name": "r²SCAN", "program": "VASP 6.6.1", "in_general": "The crystal is relaxed with density functional theory in VASP, a plane-wave PAW code, using r²SCAN, a meta-GGA functional, with spin. DFT starts from a learned potential's guess (PET-MAD or PET-OMat) where that lies near the starting structure, and from the starting structure too where the guess goes far. A few collinear magnetic orders are tried wherever a moment survives, and the relaxation keeps the starting symmetry unless such an order lowers it. All this is at 0 K, for perfectly ordered crystals, without zero-point energy, spin–orbit coupling, a Hubbard U or long-range dispersion forces. VASP gives the energies, forces and stresses, and our own optimiser moves the atoms and the cell, with the stress corrected for the finite cutoff."}, "values": {"volume_Å3_per_atom": 10.24, "density_g_per_cm3": 3.73, "formation_energy_eV_per_atom": -1.743, "cohesive_energy_eV_per_atom": 5.6, "band_gap_eV": 3.45, "least_direct_gap_eV": 3.5, "magnetic_order": "antiferromagnetic", "net_spin_moment_μB_per_formula_unit": 0.0, "largest_atomic_spin_moment_μB": 4.27}, "structure": {"cell": {"a": 4.77, "c": 15.587}, "sites": [["Mn", "6b", 0, 0, 0], ["C", "6a", 0, 0, 0.25], ["O", "18e", 0.2698, 0, 0.25]], "relaxed_in": "r²SCAN", "starting_structure": "a measured one from the Crystallography Open Database", "before_relaxation": {"space_group": "R-3c", "cell": {"a": 4.773, "c": 15.642}, "sites": [["Mn", "6b", 0, 0, 0], ["C", "6a", 0, 0, 0.25], ["O", "18e", 0.2695, 0, 0.25]]}}, "measured": ["Measured at an unlisted temperature: a = 4.773 Å and c = 15.642 Å (Maslen et al., Acta Crystallographica B, 1995; COD 2101387). The relaxed volume is 0.5% smaller. In the measured cell, the relaxed fractional coordinates put every atom within 0.01 Å of its measured place."], "notes_on_the_results": {"notes": ["Relaxed MnCO₃: space group R-3c, 10 atoms in the primitive cell, 10.24 Å³ per atom, 3.73 g/cm³", "Neighbours: Mn has 6 O at 2.19 Å [MnO₆ octahedron]. C has 3 O at 1.29 Å. O has 1 C at 1.29 Å and 2 Mn at 2.19 Å. The shortest Mn–Mn distance is 3.79 Å.", "Formation energy: −1.743 eV per atom, from antiferromagnetic δ-Mn (space group Im-3m, lower in r²SCAN than its usual form), graphite (space group P6_3/mmc) and O₂ molecules.", "Cohesive energy: 5.60 eV per atom, from free atoms. The elements' own are Mn 3.23, C 7.61, O 2.81.", "Magnetism: antiferromagnetic, with no net moment. Spins are opposed in all of the Mn–Mn pairs at 3.79 Å and in none at 4.77 Å. The spins form alternating (001) layers, 2.6 Å apart. The moments within atomic spheres, whose radii are about 0.4 of each atom's shortest bond and so grow with it, are Mn ±4.27 μB.", "This is the lowest state found from six collinear starts. On the structure relaxed from parallel spins, rougher runs with fewer k-points give the states these energies in meV per Mn, by the share of Mn–Mn pairs that are opposed: this order (all at 3.79 Å and none at 4.77 Å), −21; 2/3 at 3.79 Å and 2/3 at 4.77 Å, −15.0; half at 3.79 Å and 2/3 at 4.77 Å, −13.7; 1/3 at 3.79 Å and 2/3 at 4.77 Å, −11.6; parallel, 0. With the full k-points, and relaxed only where that promised a gain, this state lies 21 meV per Mn below parallel spins. This order promised next to none, so its structure is the one to which the parallel start relaxed. In the rougher runs, another order has nearly this one's energy, and a gap in r²SCAN that is about 0.3 eV narrower. The list leaves out further states, from −10.3 up.", "Band gap (r²SCAN): 3.45 eV, indirect, from the zone-boundary point k = (0.5, 0, 0.5) to the zone-boundary point k = (0, 0, 1.5). The least direct gap is 3.50 eV, at the zone-boundary point k = (0, 0, 1.5). Here k is in the reciprocal axes of the conventional cell."]}, "run_times": {"this_calculation": ["VASP, r²SCAN single point, 9 runs (spin-polarised): from 1.9 min (10 atoms, 4×4×4 k-mesh, light settings) to 11 min (20 atoms, 32 k-points, light settings) on 4 vCPUs, summing to 51 min.", "VASP, r²SCAN single point (10 atoms, 200 k-points, spin-polarised): 2.3 min on 16 vCPUs (AMD EPYC).", "The learned potential PET-OMat, finite-difference Hessian to precondition DFT's relaxation (10 atoms): 15 s on 4 vCPUs (Intel Xeon).", "VASP, r²SCAN relaxation (10 atoms, 4×4×4 k-mesh, spin-polarised, 3 steps): 2.3 min on 16 vCPUs (Intel Xeon).", "VASP, r²SCAN single point with band energies (10 atoms, 200 k-points, bands at 189 k-points, spin-polarised): 6.7 min on 16 vCPUs (Intel Xeon).", "Together these used 6.4 vCPU-hours."]}}